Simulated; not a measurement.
{"formula": "La2GaSn", "space_group": "P2_1/m", "property": "plasma frequency and Fermi velocity", "method": {"name": "r²SCAN", "program": "The DFT code and BoltzTraP2 26.3.1", "known_error": "In our tests on 28 metals, its plasma frequencies missed the measured ones by 13% in the median and were mostly too high, most of all in the magnets Fe and FeSn, at 1.7 and 2.6 times the measured."}, "notes": ["BoltzTraP2 interpolated the bands from 248 irreducible k-points. The sums over the Fermi surface are at 300 K, without spin–orbit coupling. The plasma frequency is Drude's, unscreened. All electrons are taken to have one mean free path λ, which isn't calculated. Correlations that make electrons heavier are left out.", "These are the figures of the magnetic order that is given, and can change much with that order.", "The remaining notes are on the crystal's structure and ground state.", "r²SCAN can give a metal moments that are too large, or that the real one lacks, and can choose the wrong order."], "caution": "The crystal's structure or ground state is in some doubt; see the notes after the results.", "values": {"plasma_frequency_eV": 2.51, "rms_fermi_velocity_1e5_m_per_s": 4.15, "resistivity_times_mean_free_path_1e-16_ohm_m2": 35.1, "lowest_plasma_frequency_eV": 1.68, "highest_plasma_frequency_eV": 3.54, "resistivity_times_mean_free_path_along_best_axis_1e-16_ohm_m2": 17.9, "resistivity_times_mean_free_path_along_worst_axis_1e-16_ohm_m2": 73.2, "spin_polarisation_of_current_percent": 71}, "structure": {"cell": {"a": 6.367, "b": 4.354, "c": 9.201, "beta": 108.06}, "sites": [["La", "2e", 0.202, 0.25, 0.4245], ["La", "2e", 0.7212, 0.25, 0.9349], ["Ga", "2e", 0.1373, 0.25, 0.7872], ["Sn", "2e", 0.6373, 0.25, 0.2857]], "relaxed_in": "r²SCAN", "starting_structure": "a calculated one from the Alexandria database"}, "ground_state": {"method": "r²SCAN", "program": "dft", "energy_above_hull_meV_per_atom": 24, "magnetic_order": "ferromagnetic", "kind_of_order_is_decided_in_this_method": false}, "notes_on_the_results": {"notes": ["The plasma frequency is 3.54 eV along b, 1.88 at 4° from a and 1.68 at 4° from the normal to the ab plane, with a root mean square of 2.51.", "The resistivity times λ is 17.9 × 10⁻¹⁶ Ω m² along b, 62.8 at 8° from a and 73.2 at 8° from the normal to the ab plane, with a harmonic mean of 35.1.", "The mean plasma frequency is 2.32 eV for the majority spin and 0.95 eV for the minority spin, which add in squares. In these sums the two spins have 0.28 and 0.14 states per eV and atom, with root-mean-square velocities of 4.72 and 2.71 × 10⁵ m/s. With one relaxation time, the current's spin polarisation is 71%, in favour of the majority spin.", "The remaining notes are on the crystal's structure and ground state.", "The magnetic order is undecided, since the lowest states are too close to rank with confidence."]}, "run_times": {"this_property": ["r²SCAN single point with band energies, 3 runs (8 atoms, 360 k-points, spin-polarised): from 33 s (bands at 92 k-points) to 57 s (bands at 320 k-points) on 16 vCPUs (AMD EPYC), summing to 2.1 min.", "BoltzTraP2, band interpolation and Boltzmann transport, 2 runs (8 atoms, 11 bands): 4 s (92 irreducible k-points) and 4 s (248 irreducible k-points) on 4 vCPUs (AMD EPYC).", "Together these used 35 vCPU-minutes."]}}